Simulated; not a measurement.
{"formula": "SrLaNiRuO6", "space_group": "Pc", "property": "magnetic ordering temperature, exchange couplings and magnons", "method": {"name": "r²SCAN+U (U = 2.4 eV on Ni) fit to collinear orders' energies, with a classical Monte Carlo", "program": "The DFT code and UppASD 6.0.2", "known_error": "On oxides and fluorides with a U it was mostly too low, and came within a quarter of the measured ordering temperature for 7 of 9 in our first test but only 1 of 11 in a second, where it gave 0.1 to 2 times the measured one, and it was far too high for a ferromagnetic iodide."}, "notes": ["These values belong to the calculated collinear order, which may well not be the real one, and another order would have others.", "The couplings are from the energies of collinear orders, with the relaxed crystal held. 46 runs were made, in cells of up to 40 atoms. The k-meshes have 16 to 36 points.", "The model leaves out anisotropy, which can hold a collinear order against a small gain.", "The Curie–Weiss temperature is much rougher than an ordering temperature, and can have the wrong sign where couplings compete.", "A coupling's neighbours are the number of such pairs that an atom of its first site has, on average.", "With a U the couplings and magnons may still be too strong. Classical spins order too low, which can hide that in the temperature.", "The remaining notes are on the crystal's structure and ground state.", "r²SCAN+U can choose the wrong magnetic order, or give one to a crystal that really has none."], "caution": "Some of these results are doubtful; see the notes after them.", "values": {"neel_temperature_K": null, "mean_field_temperature_K": null, "curie_weiss_temperature_K": -30, "model_keeps_the_order": false, "magnon_bandwidth_meV": null, "mean_spins_with_what_they_induce_μB": {"Ni": 2.0, "Ru": 3.0}, "chief_couplings": [{"pair": "Ni–Ru", "distance_Å": 3.91, "neighbours": 1, "spins": "opposed", "J_meV": -4.5}, {"pair": "Ni–Ru", "distance_Å": 3.91, "neighbours": 1, "spins": "opposed", "J_meV": -4.4}, {"pair": "Ni–Ru", "distance_Å": 3.93, "neighbours": 1, "spins": "parallel", "J_meV": 7.0}, {"pair": "Ni–Ru", "distance_Å": 3.93, "neighbours": 1, "spins": "parallel", "J_meV": 0.18}, {"pair": "Ni–Ru", "distance_Å": 3.96, "neighbours": 1, "spins": "parallel", "J_meV": 8.7}, {"pair": "Ni–Ru", "distance_Å": 3.96, "neighbours": 1, "spins": "parallel", "J_meV": 8.0}, {"pair": "Ni–Ru", "distance_Å": 6.82, "neighbours": 1, "spins": "opposed", "J_meV": -0.16}, {"pair": "Ni–Ni", "distance_Å": 5.56, "neighbours": 2, "spins": "parallel", "J_meV": -0.6}, {"pair": "Ni–Ni", "distance_Å": 5.56, "neighbours": 4, "spins": "half opposed", "J_meV": -0.38}, {"pair": "Ni–Ni", "distance_Å": 5.56, "neighbours": 2, "spins": "opposed", "J_meV": -0.33}, {"pair": "Ni–Ni", "distance_Å": 5.56, "neighbours": 4, "spins": "half opposed", "J_meV": -0.22}, {"pair": "Ni–Ni", "distance_Å": 7.87, "neighbours": 2, "spins": "opposed", "J_meV": -5.5}, {"pair": "Ni–Ni", "distance_Å": 7.87, "neighbours": 2, "spins": "parallel", "J_meV": -2.8}, {"pair": "Ru–Ru", "distance_Å": 5.56, "neighbours": 2, "spins": "opposed", "J_meV": -2.9}, {"pair": "Ru–Ru", "distance_Å": 5.56, "neighbours": 2, "spins": "opposed", "J_meV": -2.1}, {"pair": "Ru–Ru", "distance_Å": 5.56, "neighbours": 2, "spins": "parallel", "J_meV": -1.6}, {"pair": "Ru–Ru", "distance_Å": 5.56, "neighbours": 2, "spins": "opposed", "J_meV": -1.5}, {"pair": "Ru–Ru", "distance_Å": 5.56, "neighbours": 2, "spins": "parallel", "J_meV": -1.4}, {"pair": "Ru–Ru", "distance_Å": 5.56, "neighbours": 2, "spins": "parallel", "J_meV": -1.2}, {"pair": "Ru–Ru", "distance_Å": 7.87, "neighbours": 2, "spins": "opposed", "J_meV": -0.18}]}, "structure": {"cell": {"a": 5.558, "b": 5.57, "c": 9.639, "beta": 125.3}, "sites": [["Sr", "2a", 0, 0.2232, 0], ["La", "2a", 0.488, 0.2863, 0.4989], ["Ni", "2a", 0.2438, 0.2465, 0.7498], ["Ru", "2a", 0.7447, 0.2473, 0.2499], ["O", "2a", 0.0657, 0.044, 0.2889], ["O", "2a", 0.4433, 0.4654, 0.2195], ["O", "2a", 0.5051, 0.0336, 0.7123], ["O", "2a", 0.56, 0.2624, 0.0064], ["O", "2a", 0.9174, 0.2407, 0.494], ["O", "2a", 0.9932, 0.478, 0.7823]], "relaxed_in": "r²SCAN+U (U = 2.4 eV on Ni)", "starting_structure": "a calculated one from the Materials Project"}, "ground_state": {"method": "r²SCAN+U", "program": "dft", "energy_above_hull_meV_per_atom": 0, "magnetic_order": "antiferromagnetic"}, "notes_on_the_results": {"notes": ["They are fitted to E = −Σ J e·e over pairs of unit vectors, so a positive J favours parallel spins. There are 26 couplings, out to 7.9 Å, which take in those of longer bonds. Of the couplings, 4 are too small to tell from none, and taken as none. The fit has no separate term for 6 bonds within that reach, the shortest at 6.81 Å, so their couplings are either missing or taken in by others. The fit misses the energies by 0.14 meV per spin, where those energies span 37 meV per spin.", "All of one atom's couplings add up to: Ni +37.8, Ru +38.1 meV. In such a sum each counts as positive where it favours this order. In the model, parallel spins lie 22 meV per spin above this order, with the structure held.", "Cooled in UppASD, the model ends in a spiral or canted state, 0.35 meV per spin below this order. That gain is 1.8% of the cooled state's energy. In that state the Ni–Ru pairs at 3.93 Å that are parallel in this order have a mean cosine of +0.49, and the Ni–Ni pairs at 7.87 Å that are parallel in this order have a mean cosine of −0.50.", "In a classical Monte Carlo (UppASD) the cooled state orders at 97 K, against 151 K in mean field. Since that state isn't the collinear order that was calculated, neither of its temperatures is given as a value.", "With the same couplings, quantum spins that all had one S would have mean-field and Curie–Weiss temperatures (S + 1)/S times as large as these classical ones. But the model's moments differ in size, and if the real spins do too, no such factor holds.", "The remaining notes are on the crystal's structure and ground state.", "The crystal has moments on Ru, which has no U, and in our tests on such compounds the gap in r²SCAN+U was typically a third of HSE06's.", "The ground state leaves out spin–orbit coupling, which is strong on Ru, and can change or remove the moments, and with them the order and any gap."]}, "run_times": {"this_property": ["r²SCAN+U single point, 44 runs (spin-polarised): from 20 s (20 atoms, 36 k-points) to 62 s (40 atoms, 16 k-points) on 16 vCPUs, summing to 27 min.", "r²SCAN+U single point, 2 runs (20 atoms, 36 k-points, spin-polarised): 39 to 44 s each on 4 vCPUs (AMD EPYC).", "UppASD, classical Heisenberg Monte Carlo temperature scan with the model's ground state (8 spins and 88 couplings per cell, supercells of some thousands of spins): 30 s on 16 vCPUs (Intel Xeon).", "Together these used 7.4 vCPU-hours."]}}